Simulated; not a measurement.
{"formula": "Fe8Co2Si", "space_group": "C2/m", "property": "magnetic ground state among collinear orders", "method": {"name": "r²SCAN", "program": "dft", "known_error": "On metals of V to Ni other than oxides and halides in our tests, it told rightly whether a magnet has a net moment or is an antiferromagnet in 82 of 96, made strong magnets' net moments 14% too large on average, and gave moments to 13 of 22 that have no magnetic order. Its competing phases and elements may have used one too. Put on one zero, their energies agreed within 0.13 meV per atom in nine of ten, but about one magnetic run in fifty ended in another state."}, "notes": ["The moments are spins alone, and a site's is that within a sphere whose radius is about 0.4 of its atom's shortest bond.", "A label such as Fe1 counts that element's sites, in the structure's order.", "Moments that are too large can reverse the polarisation's sign, as they do in iron.", "r²SCAN puts the magnetic metals Cr, Fe and Co too low in energy beside many of their compounds, so one that has been made can seem unstable, most of all where that element is among its competing phases.", "In our tests r²SCAN made most magnetic metals' net moments too large, a few by over half. A weak moment can be several times too large, and even a large one may not be real."], "caution": "Some of these results are doubtful; see the notes after them.", "structure": {"cell": {"a": 14.345, "b": 2.881, "c": 6.323, "beta": 105.11}, "sites": [["Fe", "4i", 0.0914, 0, 0.4516], ["Fe", "4i", 0.1797, 0, 0.9053], ["Fe", "4i", 0.361, 0, 0.8167], ["Fe", "4i", 0.456, 0, 0.2734], ["Co", "4i", 0.2726, 0, 0.3642], ["Si", "2a", 0, 0, 0]], "relaxed_in": "r²SCAN", "starting_structure": "a calculated one from the Alexandria database"}, "values": {"magnetic_order": "ferromagnetic", "kind_of_order_is_decided_in_this_method": true, "net_moment_μB_per_formula_unit": 24.35, "magnetisation_T": 2.25, "site_moments_μB": {"Fe1": 2.82, "Fe2": 2.83, "Fe3": 2.64, "Fe4": 2.55, "Co": 2.0, "Si": -0.13}, "spin_polarisation_at_fermi_level_percent": -31, "list_of_orders": [{"order": "parallel spins", "energy_meV_per_magnetic_atom": 0}, {"order": "spins opposed in none of the Co–Fe3 pairs at 2.43 Å, all of the Fe1–Fe4 pairs at 2.44 Å, none of the Fe2–Fe4 pairs at 2.45 Å, none of the Co–Co pairs at 2.45 Å and none of the Fe2–Fe3 pairs at 2.46 Å", "energy_meV_per_magnetic_atom": 63}, {"order": "spins opposed in none of the Co–Fe3 pairs at 2.43 Å, none of the Fe1–Fe4 pairs at 2.44 Å, none of the Fe2–Fe4 pairs at 2.45 Å, none of the Co–Co pairs at 2.45 Å and all of the Fe2–Fe3 pairs at 2.46 Å", "energy_meV_per_magnetic_atom": 96}, {"order": "spins opposed in all of the Co–Fe3 pairs at 2.43 Å, none of the Fe1–Fe4 pairs at 2.44 Å, none of the Fe2–Fe4 pairs at 2.45 Å, all of the Co–Co pairs at 2.45 Å and none of the Fe2–Fe3 pairs at 2.46 Å", "energy_meV_per_magnetic_atom": 167}, {"order": "Co opposed to Fe (spins opposed in all of the Co–Fe3 pairs at 2.43 Å, none of the Fe1–Fe4 pairs at 2.44 Å, none of the Fe2–Fe4 pairs at 2.45 Å, none of the Co–Co pairs at 2.45 Å and none of the Fe2–Fe3 pairs at 2.46 Å) (1.2 μB on Co)", "energy_meV_per_magnetic_atom": 235}]}, "ground_state": {"method": "r²SCAN", "program": "dft", "energy_above_hull_meV_per_atom": 53}, "notes_on_the_results": {"notes": ["By their coarse meshes of k-points, the list's energies can be several meV off.", "The polarisation is averaged over about 0.1 eV, and is negative since it favours the minority spin.", "This is the lowest state found from 47 collinear starts. The list's distances and energies, per Fe or Co atom, are from rougher runs with fewer k-points, on the structure relaxed from parallel spins. With the two compared states relaxed and with the full k-points, the best other state lies 57 meV per Fe or Co atom higher. The list leaves out further states, from +110 up."]}}